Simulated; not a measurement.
{"material": "amorphous SiO₂/largely crystalline HfO₂ with an oxide layer of 50% Mg and 50% Po, at 10.9×10¹⁴ cations/cm²", "family": "thinner and thicker dipole layers between amorphous silica and largely crystalline hafnia", "design": {"dopant": "Mg", "codopant": "Po", "share": 50, "cations": 12}, "added_cations_1e14_per_cm2": {"Mg": 5.44, "Po": 5.44}, "method": "Learned potentials made this structure. NEP89 quenched the two films, and PET-MAD relaxed them, and then, with every mass set to 25 u, melted the middle of the stack at 5000 K, held it at 3200 K for 4.5 ps, cooled it to 1400 K in 9 ps and then to 100 K, and relaxed it. r²SCAN at 500 eV (PAW, Γ point, dipole correction) then relaxed it for up to 12 steps, towards 0.12 eV/Å. Atoms tagged 0 stayed where the potentials put them, and those tagged 2 moved as one body. The undoped stacks' and crystalline oxides' values were calculated beforehand in the DFT code, with the same PAW files. A threshold shift is the vacuum step of a blank, which is the same stack with a layer of HfO₂, less this stack's. The blank's layer has as many cations as this one. What HSE06 adds to the blank is taken from a blank with eight. No cell was tested for whether bonds still join the silica to the hafnia.", "check_against_measurements": "At this dose the method failed its check. With La, Al and Y, mean shifts from the blank were 0.37 V off, where predicting no shift gives 0.29, though the three came out in the measured order. From the stack with no layer, which wasn't the check's zero, they were 0.20 V off. The measured values were interpolated or scaled from other doses, and the other elements and quantities are unchecked at this one. Measured with Mg alone, in other stacks: −0.2 V (Ritzenthaler et al., ICICDT 2015) and −0.5 V (Sato et al., VLSI Symposium 2008), both at unknown doses. No measured shift was compared for Po.", "limits": "There is no silicon channel, gate metal or fixed charge, and the layer was put at the interface by hand. The potentials have no explicit long-range electrostatics. PET-MAD's energies favour large dipoles more than r²SCAN's do, so it probably exaggerates differences between layers. The slab's free faces can set its gap. The melt's height is fixed by an assumed volume for each oxide, which the added thickness mostly repeats.", "note": "This is one small glass. Its step scatters from glass to glass by 0.6 to 1.2 V, depending on the layer, so only the mean of many is a prediction. A state's shares are as the DFT code divides it among the atoms, and another division would give other shares.", "zero_of_the_shifts": "The blank only adds HfO₂ to HfO₂, which should shift nothing, yet its vacuum step lies 0.41 ± 0.05 V from that of the stack with no layer, for an unknown cause. So the zero of these shifts is unsure by about that much, and those from the blank were mostly more negative than the measured ones.", "threshold_shift_of_all_cells_V": {"mean": -0.661, "standard_error": 0.072, "cells": 127, "mean_from_the_stack_with_no_layer": -0.252}, "r2SCAN": {"vacuum_step_hafnia_less_silica_eV": -1.581, "slab_gap_eV": 2.711, "highest_filled_state_shares": {"O": 0.95, "Si": 0.04, "Hf": 0.0, "Po": 0.0, "Mg": 0.01}, "lowest_empty_state_shares": {"O": 0.44, "Si": 0.0, "Hf": 0.03, "Po": 0.51, "Mg": 0.01}, "threshold_shift_V": 0.143, "largest_force_left_eV_per_angstrom": 0.096, "dopants": {"Mg": {"effective_coordination_number": 4.54, "oxygen_bond_angstrom": 2.018, "share_of_its_oxygens_on_Si": 0.23, "share_of_its_oxygens_on_Hf": 0.73}, "Po": {"effective_coordination_number": 4.27, "oxygen_bond_angstrom": 2.131, "share_of_its_oxygens_on_Si": 0.22, "share_of_its_oxygens_on_Hf": 0.61}}, "Si_O_Si_bridges": 45, "oxygens_on_one_Si": 7, "O_O_bonds": 0}, "structure_from_the_learned_potentials": {"cell_angstrom": [10.5, 10.5, 30.0], "elements": "O Si Si O O Si Si O O Si O O O O O O Si Si O O O O O Si O O O O O Si O O Si Si Si O O O O O Si O Si O O Si O Si O O O O O O Si Si Si O Si O Si O O O O O Si Si Si O O O O O Hf O O O O O Hf O Hf O Hf O O O O Hf O O O O O Hf O Hf Hf O Hf O O Hf Hf O O O O Hf O O Hf O O Hf Hf O Hf Hf O Hf Hf O O O Hf O O O O Hf O Hf O O Hf Hf O O O O O O O O O Po O O Mg O Mg O Mg Po Po O O O Mg Po Po Mg Mg O O O O O O Po O O", "tags": "100010010110110111110011000011111010011100101100100110011100101100100111222212212121221211222221122221211212112212211212111111212112211222111111111111111111111111111111111111", "positions_angstrom": [[9.659, 3.217, 13.224], [0.858, 0.258, 6.52], [0.683, 7.931, 6.172], [0.767, 7.976, 7.802], [1.02, 1.785, 10.419], [5.648, 7.048, 6.427], [1.409, 3.101, 6.585], [1.274, 9.92, 11.957], [6.904, 7.275, 5.374], [3.955, 2.164, 11.834], [9.679, 0.928, 11.937], [8.52, 2.298, 8.048], [5.046, 0.968, 11.928], [5.655, 7.951, 11.597], [2.857, 6.079, 7.892], [3.094, 7.976, 12.13], [10.173, 6.444, 12.907], [6.607, 0.999, 11.578], [9.7, 5.771, 11.515], [2.144, 9.016, 9.894], [10.346, 3.455, 6.327], [1.143, 9.414, 5.638], [1.691, 10.22, 15.09], [0.372, 0.385, 10.994], [4.306, 6.373, 5.771], [8.108, 4.556, 6.826], [7.948, 8.412, 7.459], [8.141, 2.042, 5.574], [7.186, 10.02, 11.82], [7.758, 2.689, 9.436], [8.848, 3.041, 10.601], [2.072, 4.426, 10.061], [4.327, 7.042, 11.668], [8.178, 8.204, 5.838], [6.88, 8.732, 10.903], [1.36, 10.481, 8.043], [1.685, 6.778, 5.644], [2.764, 1.769, 12.837], [6.405, 9.295, 9.461], [8.187, 7.82, 10.852], [8.206, 0.493, 6.128], [6.148, 6.028, 7.575], [4.652, 4.576, 13.622], [6.993, 0.261, 7.223], [0.66, 5.485, 13.769], [1.709, 8.235, 11.314], [1.627, 2.932, 8.172], [8.802, 3.104, 6.651], [10.239, 9.852, 9.857], [5.395, 8.51, 7.156], [6.852, 3.969, 9.077], [8.329, 6.474, 16.931], [4.005, 6.267, 10.279], [9.749, 0.4, 6.642], [2.838, 5.842, 6.298], [2.064, 2.83, 9.709], [8.292, 6.165, 10.781], [7.11, 5.549, 11.627], [6.639, 9.308, 7.891], [1.596, 1.596, 5.952], [8.928, 2.371, 12.085], [2.412, 4.269, 6.012], [9.925, 0.818, 17.244], [6.847, 1.499, 10.047], [9.667, 7.594, 5.649], [8.064, 9.692, 5.133], [2.566, 5.919, 9.559], [0.899, 9.18, 8.893], [7.376, 5.182, 8.143], [8.392, 5.931, 9.154], [7.733, 9.557, 16.494], [3.51, 2.331, 10.269], [4.599, 6.542, 23.055], [4.269, 8.291, 24.866], [3.121, 10.042, 24.44], [7.078, 4.792, 24.82], [5.819, 3.286, 19.044], [9.522, 8.294, 24.864], [7.121, 10.045, 22.861], [0.341, 7.669, 15.284], [0.457, 1.292, 23.334], [0.232, 5.016, 17.416], [5.714, 4.791, 23.342], [0.816, 8.319, 21.232], [3.124, 3.041, 24.438], [1.826, 4.797, 24.816], [3.349, 8.543, 20.565], [7.127, 6.536, 22.859], [0.35, 3.019, 19.384], [6.981, 10.243, 20.601], [4.597, 3.042, 23.047], [4.595, 10.044, 23.056], [9.848, 6.545, 23.051], [1.824, 1.292, 24.806], [9.521, 4.797, 24.867], [2.138, 10.172, 20.815], [0.648, 4.949, 21.144], [8.377, 6.542, 24.444], [5.712, 1.294, 23.345], [9.519, 1.288, 24.862], [8.375, 3.043, 24.449], [6.196, 8.155, 21.068], [1.871, 3.046, 22.854], [1.977, 2.982, 20.642], [0.98, 6.824, 17.014], [7.127, 3.042, 22.862], [3.728, 6.38, 19.34], [9.847, 3.046, 23.058], [8.076, 1.486, 19.954], [8.857, 7.944, 15.598], [9.841, 10.042, 23.045], [7.08, 8.291, 24.812], [10.14, 4.91, 19.384], [1.871, 10.039, 22.853], [1.876, 6.541, 22.854], [6.979, 2.968, 20.655], [7.304, 6.278, 20.736], [4.266, 1.296, 24.866], [4.928, 8.007, 19.333], [3.123, 6.541, 24.442], [3.109, 3.348, 18.795], [1.151, 10.039, 17.05], [2.28, 6.501, 20.746], [5.942, 4.806, 21.236], [3.093, 4.649, 21.079], [0.513, 7.789, 12.479], [0.462, 4.796, 23.339], [4.359, 3.027, 16.498], [1.828, 8.294, 24.811], [5.118, 7.766, 17.196], [0.992, 6.68, 19.156], [8.375, 10.041, 24.442], [7.078, 1.296, 24.821], [10.148, 8.382, 19.573], [8.794, 9.604, 20.151], [4.268, 4.788, 24.861], [0.461, 8.295, 23.336], [5.71, 8.293, 23.342], [0.683, 1.238, 21.269], [3.228, 4.258, 14.387], [8.315, 4.432, 20.172], [5.89, 1.319, 21.287], [6.342, 6.464, 19.017], [0.938, 10.147, 19.158], [9.074, 6.767, 20.006], [7.419, 1.994, 12.58], [6.708, 7.434, 15.147], [1.268, 3.583, 13.209], [5.392, 0.675, 16.381], [2.744, 6.022, 16.356], [5.86, 9.271, 16.138], [4.692, 3.521, 12.385], [9.978, 1.191, 19.583], [1.18, 2.803, 15.057], [0.628, 9.308, 13.772], [8.521, 0.785, 15.825], [6.357, 6.051, 16.702], [4.271, 9.257, 14.937], [1.473, 6.819, 10.353], [3.156, 1.3, 20.436], [6.882, 6.23, 13.413], [4.519, 1.773, 18.187], [3.597, 0.679, 15.048], [3.54, 7.781, 15.954], [4.506, 4.647, 19.731], [5.961, 4.773, 14.55], [5.75, 9.87, 19.095], [8.84, 6.899, 13.773], [9.437, 9.888, 14.685], [10.123, 8.458, 17.51], [2.298, 8.444, 17.286], [2.442, 3.91, 16.491], [4.6, 6.08, 12.95], [2.721, 0.894, 17.067]]}, "structure_after_r2SCAN": {"cell_angstrom": [10.5, 10.5, 30.0], "elements": "O Si Si O O Si Si O O Si O O O O O O Si Si O O O O O Si O O O O O Si O O Si Si Si O O O O O Si O Si O O Si O Si O O O O O O Si Si Si O Si O Si O O O O O Si Si Si O O O O O Hf O O O O O Hf O Hf O Hf O O O O Hf O O O O O Hf O Hf Hf O Hf O O Hf Hf O O O O Hf O O Hf O O Hf Hf O Hf Hf O Hf Hf O O O Hf O O O O Hf O Hf O O Hf Hf O O O O O O O O O Po O O Mg O Mg O Mg Po Po O O O Mg Po Po Mg Mg O O O O O O Po O O", "tags": "100010010110110111110011000011111010011100101100100110011100101100100111222212212121221211222221122221211212112212211212111111212112211222111111111111111111111111111111111111", "positions_angstrom": [[9.699, 3.197, 13.227], [0.858, 0.258, 6.52], [0.683, 7.931, 6.172], [0.767, 7.976, 7.802], [1.077, 1.813, 10.418], [5.648, 7.048, 6.427], [1.409, 3.101, 6.585], [1.374, 9.952, 11.906], [6.904, 7.275, 5.374], [4.015, 2.191, 11.787], [9.75, 0.938, 11.928], [8.52, 2.298, 8.048], [5.087, 0.981, 11.976], [5.748, 7.943, 11.618], [2.857, 6.079, 7.892], [3.175, 8.025, 12.084], [10.211, 6.494, 12.874], [6.647, 0.99, 11.596], [9.757, 5.781, 11.491], [2.17, 8.979, 9.846], [10.346, 3.455, 6.327], [1.143, 9.414, 5.638], [1.709, 10.386, 14.947], [0.438, 0.406, 10.976], [4.306, 6.373, 5.771], [8.108, 4.556, 6.826], [7.948, 8.412, 7.459], [8.141, 2.042, 5.574], [7.236, 10.012, 11.815], [7.771, 2.698, 9.438], [8.858, 3.047, 10.609], [2.21, 4.403, 10.065], [4.392, 7.073, 11.621], [8.178, 8.204, 5.838], [6.942, 8.734, 10.879], [1.36, 10.481, 8.043], [1.685, 6.778, 5.644], [2.78, 1.863, 12.76], [6.408, 9.298, 9.464], [8.249, 7.828, 10.791], [8.206, 0.493, 6.128], [6.148, 6.028, 7.575], [4.701, 4.608, 13.563], [6.993, 0.261, 7.223], [0.67, 5.525, 13.757], [1.775, 8.233, 11.281], [1.627, 2.932, 8.172], [8.802, 3.104, 6.651], [10.267, 9.86, 9.872], [5.395, 8.51, 7.156], [6.852, 3.969, 9.077], [8.335, 6.595, 16.811], [4.091, 6.307, 10.227], [9.749, 0.4, 6.642], [2.838, 5.842, 6.298], [2.137, 2.82, 9.68], [8.351, 6.17, 10.744], [7.166, 5.559, 11.584], [6.639, 9.308, 7.891], [1.596, 1.596, 5.952], [8.97, 2.362, 12.08], [2.412, 4.269, 6.012], [9.948, 0.983, 17.058], [6.867, 1.512, 10.074], [9.667, 7.594, 5.649], [8.064, 9.692, 5.133], [2.642, 5.912, 9.548], [0.899, 9.18, 8.893], [7.376, 5.182, 8.143], [8.434, 5.91, 9.126], [7.747, 9.727, 16.347], [3.588, 2.286, 10.21], [4.666, 6.695, 22.883], [4.336, 8.444, 24.694], [3.187, 10.195, 24.268], [7.144, 4.945, 24.648], [5.868, 3.414, 18.875], [9.589, 8.448, 24.691], [7.187, 10.198, 22.688], [0.352, 7.795, 15.127], [0.523, 1.445, 23.162], [0.268, 5.162, 17.231], [5.78, 4.944, 23.17], [0.858, 8.475, 21.057], [3.19, 3.195, 24.266], [1.892, 4.95, 24.644], [3.374, 8.697, 20.384], [7.193, 6.689, 22.686], [0.39, 3.179, 19.211], [7.014, 10.392, 20.434], [4.663, 3.195, 22.875], [4.662, 10.198, 22.884], [9.914, 6.699, 22.878], [1.891, 1.445, 24.634], [9.588, 4.95, 24.695], [2.171, 10.332, 20.646], [0.697, 5.104, 20.96], [8.443, 6.695, 24.271], [5.778, 1.447, 23.173], [9.586, 1.441, 24.69], [8.441, 3.196, 24.276], [6.229, 8.306, 20.893], [1.938, 3.199, 22.682], [2.013, 3.15, 20.472], [1.041, 6.96, 16.84], [7.193, 3.196, 22.69], [3.776, 6.525, 19.168], [9.914, 3.199, 22.886], [8.12, 1.622, 19.778], [8.861, 8.077, 15.489], [9.907, 10.195, 22.873], [7.147, 8.445, 24.64], [10.176, 5.07, 19.208], [1.938, 10.192, 22.681], [1.942, 6.695, 22.682], [7.037, 3.114, 20.487], [7.35, 6.428, 20.565], [4.332, 1.45, 24.694], [4.957, 8.17, 19.174], [3.19, 6.694, 24.269], [3.121, 3.525, 18.649], [1.172, 10.201, 16.9], [2.323, 6.654, 20.576], [5.998, 4.952, 21.061], [3.144, 4.809, 20.926], [0.563, 7.824, 12.419], [0.528, 4.949, 23.167], [4.371, 3.206, 16.401], [1.894, 8.447, 24.638], [5.138, 7.917, 17.044], [1.039, 6.827, 18.975], [8.441, 10.194, 24.27], [7.144, 1.449, 24.649], [10.182, 8.53, 19.406], [8.814, 9.727, 19.984], [4.334, 4.941, 24.689], [0.527, 8.449, 23.163], [5.776, 8.446, 23.17], [0.735, 1.396, 21.09], [3.259, 4.316, 14.282], [8.36, 4.584, 19.994], [5.932, 1.477, 21.105], [6.379, 6.621, 18.851], [0.96, 10.291, 18.992], [9.111, 6.912, 19.819], [7.481, 1.95, 12.619], [6.717, 7.568, 15.02], [1.272, 3.637, 13.186], [5.422, 0.849, 16.244], [2.794, 6.145, 16.206], [5.875, 9.442, 16.001], [4.774, 3.535, 12.334], [10.026, 1.351, 19.404], [1.234, 2.861, 15.016], [0.655, 9.379, 13.684], [8.564, 0.907, 15.642], [6.374, 6.216, 16.591], [4.289, 9.423, 14.796], [1.561, 6.777, 10.386], [3.195, 1.452, 20.239], [6.902, 6.325, 13.331], [4.554, 1.91, 18.042], [3.604, 0.818, 14.934], [3.582, 7.911, 15.782], [4.556, 4.792, 19.573], [6.005, 4.849, 14.496], [5.766, 10.038, 18.925], [8.861, 6.974, 13.691], [9.464, 10.006, 14.54], [10.147, 8.595, 17.338], [2.335, 8.602, 17.104], [2.469, 4.035, 16.413], [4.628, 6.099, 12.888], [2.742, 1.041, 16.96]]}, "run_times": ["melt and quench of 2 cells with the learned potential PET-MAD, 64 runs (174 atoms): 2,159 to 5,844 s each on 4 vCPUs (AMD EPYC, Intel Xeon).", "r²SCAN relaxation, 128 runs (174 atoms): 508 to 2,954 s each on 16 vCPUs (AMD EPYC, Intel Xeon).", "HSE06 single point, 4 runs (174 atoms): 959 to 1,443 s each on 16 vCPUs (AMD EPYC)."]}